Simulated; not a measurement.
{"formula": "MgHgS2", "space_group": "P3m1", "property": "Seebeck coefficient against doping and temperature", "of": {"carriers": "electrons"}, "method": {"name": "Boltzmann equation at a constant relaxation time, on HSE06's bands with spin–orbit coupling, as our own script fitted them to its levels and r²SCAN's", "program": "The DFT code and BoltzTraP2 26.3.1"}, "notes": ["BoltzTraP2 interpolated the bands from 201 k-points that symmetry leaves distinct, and misses further points near the edges by about 2 meV.", "Each mass is that of one parabolic band with as many electrons and the same conductivity or Seebeck coefficient.", "The values without an axis are for grains of all orientations side by side.", "While one sign of carrier conducts, the coefficient depends on how the relaxation time changes with energy, and not on its length. The second set of values has scattering in proportion to the density of states, which in doped crystals missed measurements by more, nearly always falling short, and sometimes had the wrong sign.", "The highest power factor is sought among the dopings of 10¹⁷ to 10²¹ per cm³ that give the coefficient the carriers' own sign, and leave the Fermi level within 0.5 eV of the gap.", "Doping only moves the Fermi level in the static crystal's bands, which is crude at 10²¹ per cm³. Phonon drag and polarons are left out, and whether the crystal can be so doped or so heated isn't calculated."], "caution": "Some of these results are doubtful; see the notes after them.", "structure": {"cell": {"a": 4.108, "c": 6.66}, "sites": [["Mg", "1a", 0, 0, 0], ["Hg", "1b", "1/3", "2/3", 0.4892], ["S", "1a", 0, 0, 0.6309], ["S", "1b", "1/3", "2/3", 0.105]], "relaxed_in": "r²SCAN", "starting_structure": "a calculated one from the Open Quantum Materials Database"}, "values": {"net_doping_per_cm3": [1e+18, 1e+19, 1e+20, 1e+21], "seebeck_coefficient_microvolt_per_K": {"300 K": [-269, -104, -27, null], "600 K": [-359, -175, -55, null], "900 K": [-415, -225, -81, null]}, "seebeck_coefficient_with_scattering_by_density_of_states_microvolt_per_K": {"300 K": [-219, -68, -10, null], "600 K": [-305, -126, -22, null], "900 K": [-357, -169, -36, null]}, "seebeck_coefficient_by_axis_microvolt_per_K": {"a": {"300 K": [-269, -103, -27, null], "600 K": [-359, -174, -54, null], "900 K": [-414, -224, -81, null]}, "c": {"300 K": [-270, -104, -28, null], "600 K": [-360, -176, -55, null], "900 K": [-416, -226, -82, null]}}, "conductivity_over_relaxation_time_1e18_per_ohm_m_s": {"300 K": [0.16, 1.5, 12, null], "600 K": [0.15, 1.4, 11, null], "900 K": [0.14, 1.3, 11, null]}, "conductivity_over_relaxation_time_by_axis_1e18_per_ohm_m_s": {"a": {"300 K": [0.17, 1.6, 12, null], "600 K": [0.16, 1.5, 12, null], "900 K": [0.15, 1.4, 12, null]}, "c": {"300 K": [0.14, 1.3, 10, null], "600 K": [0.13, 1.2, 10, null], "900 K": [0.12, 1.2, 9.9, null]}}, "undoped_seebeck_coefficient_microvolt_per_K": {"900 K": -659}, "undoped_seebeck_coefficient_with_scattering_by_density_of_states_microvolt_per_K": {"900 K": -940}, "undoped_seebeck_coefficient_by_axis_microvolt_per_K": {"a": {"900 K": -564}, "c": {"900 K": -936}}, "undoped_conductivity_over_relaxation_time_1e18_per_ohm_m_s": {"900 K": 0.00016}, "undoped_conductivity_over_relaxation_time_by_axis_1e18_per_ohm_m_s": {"a": {"900 K": 0.00018}, "c": {"900 K": 0.00012}}, "undoped_carriers_of_each_sign_per_cm3": {"900 K": 990000000000000.0}, "fermi_level_above_the_conduction_band_bottom_eV": {"300 K": [-0.01, 0.09, 0.38, null], "600 K": [-0.08, 0.06, 0.38, null], "900 K": [-0.18, 0.02, 0.36, null]}, "conductivity_mass_in_electron_masses": {"300 K": [0.18, 0.19, 0.24, null], "600 K": [0.19, 0.2, 0.25, null], "900 K": [0.2, 0.21, 0.25, null]}, "seebeck_mass_in_electron_masses": {"300 K": [0.17, 0.17, 0.2, null], "600 K": [0.18, 0.18, 0.2, null], "900 K": [0.18, 0.18, 0.2, null]}, "highest_power_factor_over_relaxation_time_1e10_W_per_m_K2_s": {"300 K": 1.7, "600 K": 4.5, "900 K": 8.1}, "doping_at_that_power_factor_per_cm3": {"300 K": 6e+18, "600 K": 2e+19, "900 K": 3e+19}, "seebeck_coefficient_at_that_power_factor_microvolt_per_K": {"300 K": -136, "600 K": -133, "900 K": -138}, "gap_of_these_bands_eV": 1.72}, "ground_state": {"method": "r²SCAN", "program": "dft", "energy_above_hull_meV_per_atom": 40, "magnetic_order": "none"}, "notes_on_the_results": {"notes": ["The bands are r²SCAN's, corrected by a fit to HSE06's own levels at 62 k-points. Near the edges the fit misses a point that is left out of it by about 2 meV, on average.", "The bands have a gap of 1.72 eV, against a gap of 1.13 eV in r²SCAN with spin–orbit coupling.", "Within 0.3 eV of their bottom, the conduction bands have minima at Γ (one valley).", "The undoped values hang on the gap, and the coefficient above all on the assumption that electrons and holes have the same relaxation time. At 900 K they hold only for a perfect crystal, since a real one's defects can outnumber so few carriers. At 900 K the coefficient can be tens of μV/K off, since the sums count no state over 18 kT from the Fermi level. At 300 and 600 K the gap is too wide for the sums to give them.", "A null Seebeck coefficient at one doping is where the Fermi level would lie over 0.5 eV beyond the gap, which wasn't calculated.", "The remaining notes are on the crystal's structure and ground state.", "Another structure of this formula, one from Alexandria in space group Pna2_1, lies 5 meV per atom below the crystal.", "Without spin–orbit coupling, a narrow gap in r²SCAN of a compound of Sb, Te, Hg or Tl can be too wide as well as too narrow."], "on_the_method": {"known_error": "In our only tests with gaps over 1 eV in r²SCAN, on three oxides and TiCoSb, whose gaps reach 2.2 eV, it fell short of all 14 measured coefficients, typically by a third."}}, "run_times": {"this_property": ["r²SCAN+SOC single point with band energies, 7 runs (4 atoms, 144 k-points): from 14 s (bands at 12 k-points) to 26 s (bands at 74 k-points) on 4 vCPUs (AMD EPYC), summing to 2.4 min.", "Gaussian-process model of a hybrid's correction to the bands, 3 runs: 1 s each on 4 vCPUs (AMD EPYC), summing to 3 s.", "HSE06+SOC single point with band energies, 2 runs (4 atoms, 100 k-points, light settings): 51 s (bands at 20 k-points) and 67 s (bands at 25 k-points) on 16 vCPUs (AMD EPYC).", "BoltzTraP2, band interpolation and Boltzmann transport (4 atoms, 8 bands, 201 irreducible k-points): 11 s on 4 vCPUs (AMD EPYC).", "BoltzTraP2, band interpolation and search for valleys (4 atoms, 8 bands, 201 irreducible k-points): 13 s on 4 vCPUs (AMD EPYC).", "Together these used 43 vCPU-minutes."]}}